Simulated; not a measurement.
{"formula": "Pb3ZrTi2O9", "space_group": "Pmm2", "property": "point defect", "of": {"defect": "Eu on Pb's site", "site": ["Pb", "1a", 0, 0, 0]}, "method": {"name": "HSE06 supercell at one k-point, with the atoms held where r²SCAN left them after a search in PBEsol, and corrected for its size", "program": "VASP 6.6.1, with our DFT code for the band gap and the permittivities, and pydefect 0.10.1 for the correction", "known_error": "Levels of a 4f shell weren't checked against measurement, but in r²SCAN Eu's lay 1.1 and 2.9 eV nearer the valence band, in two crystals, than an empirical model of spectra puts them."}, "notes": ["Charges from +1 to −1 were calculated, in a supercell of 90 atoms whose images lie 9.6 Å apart. There, at one mean-value k-point, away from Γ, VASP relaxed nine defect structures with PBEsol, and then, with r²SCAN, the best at each charge that the defect held. A relaxation stops, often at its first step in the second functional, once it is predicted to gain under 4 meV more in the first or 8 meV in the second, and that gain is counted. One that runs out of steps may have up to 50 meV left. The size correction (after Kumagai and Oba) uses a static permittivity of 18 to 131 by axis. Of two sites it is on the one that is lowest at a charge of +1, by 0.08 eV in PBEsol. Its other charges were started only there, and on another site its levels may differ.", "Where Eu has a partly filled d or f shell, its levels are less sure, since its structures and spins come from semilocal functionals, and a hybrid too can misplace such a shell. Spin–orbit coupling is left out, though it is strong in the f shell of Eu.", "Each charge's spin was set by Hund's rule. Only the nearest neighbours are listed, so longer bonds may be left out.", "In such a compound of Pb and Ti, HSE06's gap may be too wide as well as too narrow, and the levels' depths err with it.", "The remaining notes are on the crystal's structure and ground state.", "The gap in r²SCAN is typically 20 to 30% too narrow, by our tests."], "caution": "Some of these results are doubtful; see the notes after them.", "structure": {"cell": {"a": 3.965, "b": 11.792, "c": 4.367}, "sites": [["Pb", "1a", 0, 0, 0], ["Pb", "2g", 0, 0.3251, 0.0011], ["Zr", "1d", 0.5, 0.5, 0.5586], ["Ti", "2h", 0.5, 0.1622, 0.5511], ["O", "1b", 0, 0.5, 0.6613], ["O", "1c", 0.5, 0, 0.6529], ["O", "1d", 0.5, 0.5, 0.1114], ["O", "2g", 0, 0.1625, 0.6438], ["O", "2h", 0.5, 0.163, 0.1517], ["O", "2h", 0.5, 0.3231, 0.6486]], "relaxed_in": "r²SCAN", "starting_structure": "a calculated one from the Materials Project"}, "values": {"host_band_gap_eV": 3.39, "stable_charges": [1, 0], "transition_levels": [{"charges": "+1/0", "above_valence_band_eV": 2.09, "below_conduction_band_eV": 1.29}]}, "ground_state": {"method": "r²SCAN", "program": "our DFT code", "energy_above_hull_meV_per_atom": 23, "magnetic_order": "none"}, "notes_on_the_results": {"notes": ["VASP then ran HSE06 on two of the defect's structures and on the perfect cell, with the atoms held. Those are the states that were stable in r²SCAN or might become so, with any other spin that lay lowest in PBEsol but that neither of the two could hold, and the hybrid hasn't tested any other charge. The valence-band top is the perfect cell's highest level, moved by r²SCAN's step from its k-point to the true top, and the gap of 3.4 eV is HSE06's by our DFT code. These values leave out spin–orbit coupling, which narrows the ground state's gap by 0.02 eV.", "As the Fermi level rises through the gap, the defect's charge goes from +1 to 0. (+1/0) lies 2.09 eV above the valence-band top and 1.29 eV below the conduction-band bottom. No negative state was found to be stable in the gap.", "Counting from the valence-band top, the study from r²SCAN's energies, in the same gap, has (+1/0) at 1.72 eV.", "At a charge of +1, with six unpaired electrons and 99% of the atoms' spin on one Eu, it has 8 O at 2.39 to 2.59 Å, where Pb had 8 O at 2.47 to 2.84 Å. At a charge of 0, with seven unpaired electrons and 98% of the atoms' spin on one Eu, it has 8 O at 2.52 to 2.65 Å, where Pb had 8 O at 2.47 to 2.84 Å.", "Another form of this crystal is 2 meV per atom lower, so this one may be unstable to a distortion that this supercell can't hold."]}, "run_times": {"this_property": ["Our DFT code, r²SCAN single point (15 atoms, 50 k-points): 11 s on 4 vCPUs (AMD EPYC).", "Our DFT code, HSE06 single point with band energies (15 atoms, 50 k-points, bands at 5 k-points): 1.9 min on 16 vCPUs (AMD EPYC).", "Our DFT code, r²SCAN single point with band energies (15 atoms, 96 k-points, bands at 4 k-points): 15 s on 4 vCPUs (AMD EPYC).", "Our DFT code, r²SCAN DFPT Γ-point phonons, permittivity and Born charges with their ground state (15 atoms, 72 k-points, further k-points of its own for the field's response): 53 s on 16 vCPUs (AMD EPYC).", "Our DFT code, r²SCAN DFPT Γ-point phonons with their ground state (15 atoms, 288 k-points): 2.2 min on 16 vCPUs (AMD EPYC).", "pydefect, finite-size charge corrections, 9 runs: 2 to 4 s each on 4 vCPUs (AMD EPYC), summing to 28 s.", "Its runs, timed or not, include those on the perfect crystal, and the semilocal search for the defect's structures."]}}